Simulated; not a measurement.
{"formula": "Ag5Zn", "space_group": "P-62m", "property": "plasma frequency and Fermi velocity", "method": {"name": "r²SCAN", "program": "The DFT code and BoltzTraP2 26.3.1", "known_error": "In our tests on 28 metals, its plasma frequencies missed the measured ones by 13% in the median and were mostly too high, most of all in the magnets Fe and FeSn, at 1.7 and 2.6 times the measured."}, "notes": ["BoltzTraP2 interpolated the bands from 440 irreducible k-points. The sums over the Fermi surface are at 300 K, without spin–orbit coupling. The plasma frequency is Drude's, unscreened. All electrons are taken to have one mean free path λ, which isn't calculated. Correlations that make electrons heavier are left out."], "structure": {"cell": {"a": 4.984, "c": 4.672}, "sites": [["Ag", "2c", "1/3", "2/3", 0], ["Ag", "3g", 0.3266, 0, 0.5], ["Zn", "1a", 0, 0, 0]], "relaxed_in": "r²SCAN", "starting_structure": "a calculated one, made by putting other elements into a structure from the Materials Project or the Crystallography Open Database and relaxing it with the learned potential PET-OMat"}, "values": {"plasma_frequency_eV": 8.15, "rms_fermi_velocity_1e5_m_per_s": 12.9, "resistivity_times_mean_free_path_1e-16_ohm_m2": 9.87, "lowest_plasma_frequency_eV": 7.87, "highest_plasma_frequency_eV": 8.69, "resistivity_times_mean_free_path_along_best_axis_1e-16_ohm_m2": 9.18, "resistivity_times_mean_free_path_along_worst_axis_1e-16_ohm_m2": 10.2}, "ground_state": {"method": "r²SCAN", "program": "dft", "energy_above_hull_meV_per_atom": 13, "magnetic_order": "none"}, "notes_on_the_results": {"notes": ["The plasma frequency is 7.87 eV in the ab plane and 8.69 along c, with a root mean square of 8.15. On their own k-mesh, these sums have 0.26 states per eV and atom at the Fermi level.", "The resistivity times λ is 10.2 × 10⁻¹⁶ Ω m² in the ab plane and 9.18 along c, with a harmonic mean of 9.87."]}, "run_times": {"this_property": ["r²SCAN single point with band energies, 4 runs (6 atoms, 576 k-points): from 21 s (bands at 84 k-points) to 43 s (bands at 320 k-points) on 4 vCPUs (AMD EPYC), summing to 1.9 min.", "r²SCAN single point with band energies (6 atoms, 576 k-points, bands at 440 k-points): 12 s on 16 vCPUs (AMD EPYC).", "BoltzTraP2, band interpolation and Boltzmann transport, 3 runs (6 atoms, 5 bands): from 9 s (84 irreducible k-points) to 11 s (440 irreducible k-points) on 4 vCPUs, summing to 29 s.", "Together these used 13 vCPU-minutes."]}}